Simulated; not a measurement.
{"material": "I4/mmm In(001) on P2₁/c HfO₂(11-1)", "family": "metals on semiconductors and insulators", "design": {"substrate": "HfO2", "film": "In", "fit": 1}, "method": "One abrupt interface between two stoichiometric slabs in vacuum, at 0 K, with the film strained to the substrate. Indices are on the axes of each space group's standard setting. Each crystal was relaxed beforehand in r²SCAN+rVV10 in VASP. The learned potential PET-MAD ranked its faces and endings, and with D3 chose the arrangement, and but for magnetic metals and some other magnets set the film's thinning and inner displacements and each slab's far face, which DFT holds as they are. r²SCAN+rVV10 in our DFT code (PAW, 480 eV, dipole correction) relaxed up to 6 Å on each side of the interface, and the same atoms of each slab alone, for up to three pairs of endings. The values are those of the pair with the highest work of separation less the cost of its two cuts, which is the potential's less what the bare slabs gain in DFT. Band edges are those of the unstrained bulk crystals in HSE06, plus any spin–orbit shift from r²SCAN in VASP, lined up by the atoms' potentials in each slab's middle, and followed to the interface along any field there.", "check_against_measurements": {"summary": "The barriers were compared with published measurements on 249 pairs, whatever face was measured and with a pair's two barriers related by its measured gap, and were 0.45 eV off for electrons and 0.53 for holes (root mean square), with the largest misses on wide gaps. Their differences between two substrates under one metal beat predicting none, though for electrons only narrowly without the gaps of over 5 eV, but those between two metals on one substrate didn't: they were 0.44 eV off against 0.38, though 70% of those measured at 0.2 eV or more had the right sign. The works were compared with those of 62 pairs, mostly from liquid drops on ceramics or glass and then raised by 28% (the median by which the solid metals' calculated surface energies exceed their liquids' measured surface tensions), and were 0.76 J/m² too high on average, most of all on nitrides, SiC and diamond, and their differences were worse than predicting none (1.04 against 0.54 J/m²). The dipole is unchecked. Where two metals' barriers were calculated to differ by 0.65 eV or more, the measured difference was typically a third of that, so a ranking of metals is the calculation's, and may not hold in real contacts. The 25 electron barriers that were calculated at 0.6 eV or less, with 1.5 eV or more for holes, were 0.5 eV too low on average. About a fifth of the library was added after this comparison: most of its magnets, ordered alloys and semimetals, every crystal of over 24 atoms, and those with Pr, Nd or a noble gas. Eleven electron barriers with those metals, seven of them Cr's, were then 0.77 eV off, or 0.43 without Cr on BN, which was 2.2 eV too low. Three more were stopped unfinished.", "properties": {"electron barrier": {"bar": "missed, with an error in a change of substrate of 0.63 eV, against a bar of 0.40 and 1.31 for predicting no change", "least_change_taken_as_resolved": "0.65 eV"}, "hole barrier": {"bar": "missed, with an error in a change of substrate of 0.80 eV, against a bar of 0.40 and 1.71 for predicting no change", "least_change_taken_as_resolved": "0.8 eV"}}, "failed": {"a barrier's change between two metals on one substrate": "an error of 0.44 eV, against a bar of 0.40 and 0.38 for predicting no change", "work of separation": "an error in a change of 1.04 J/m², against a bar of 0.45 and 0.54 for predicting no change"}}, "warnings": ["Nothing tests how far the two crystals would react in time, or whether this interface could be grown. Other faces, endings or oxygen contents can give very different values."], "caution": "Some of these results are doubtful; see the notes after them.", "substrate": {"formula": "HfO2", "space_group": "P2_1/c", "face": "(11-1)", "cells_in_the_ending": 1, "outer_planes_before_relaxing": "O, O₂ at 0.5 Å, Hf₂O at 1.0 Å, Hf₂O at 1.4 Å", "on_the_relaxed_bare_face": "each element's outermost atom lies at a depth of 0.0 Å for O and 0.9 Å for Hf", "hse06_gap_eV": 5.67, "r2scan_rvv10_gap_without_spin_orbit_coupling_eV": 4.57, "spin_orbit_coupling_included": true, "bare_ionisation_energy_eV": 7.94, "bare_electron_affinity_eV": 2.28}, "film": {"formula": "In", "space_group": "I4/mmm", "face": "(001)", "cells_in_the_ending": 1, "outer_planes_before_relaxing": "In, In at 2.4 Å", "note": "The lattice lengths are the unstrained crystal's, and the bare levels the strained film's.", "bare_work_function_eV": 4.12}, "fit": "4 cells of In(001) on 1 of HfO₂(11-1), with [010] along [101], in 43.6 Å² and 92 atoms; the film is strained by +1.6% and −1.9% in the plane and +0.7% along its normal", "values": {"electron_barrier_eV": 1.82, "hole_barrier_eV": 3.84, "work_of_separation_J_per_m2": 0.6, "shortest_distance_across_A": 2.18, "interface_dipole_eV": 0.01}, "standard_errors": {}, "definitions": {"electron_barrier_eV": "The substrate's conduction edge less the Fermi level.", "hole_barrier_eV": "The Fermi level less the substrate's valence edge.", "work_of_separation_J_per_m2": "The energy to part the interface into two relaxed slabs, with the film still strained.", "shortest_distance_across_A": "The shortest distance between an atom of the substrate and one of the film.", "interface_dipole_eV": "How far joining raises the film's levels against the substrate's, from where a common vacuum level puts them."}, "search": ["the learned potential PET-MAD, with D3's dispersion, relaxed 32 placings, and has a work of separation of 0.58 J/m² for this one", "HfO₂ ends, before relaxing and in one cell of its face, in O, O₂ at 0.5 Å, Hf₂O at 1.0 Å, Hf₂O at 1.4 Å"], "other_endings": [], "bonding": "shortest distance across 2.18 Å (In–O, the film's atom first); contacts within 1.17 times their covalent radii and 0.7 Å of both atoms' shortest: In–O 2.3 per nm² at 2.18 Å, In–Hf 6.9 per nm² at 3.38–3.59 Å", "structure": {"cell_A": [[6.701, 0.0, 0.0], [3.217, 6.506, 0.0], [0.0, 0.0, 43.2]], "symbols": "O O O Hf O Hf Hf O Hf O O O O O O Hf O Hf Hf O Hf O O O O O O Hf O Hf Hf O Hf O O O O O O Hf O Hf Hf O Hf O O O O O O Hf O Hf Hf O Hf O O O O O O Hf O Hf Hf O Hf O O O In In In In In In In In In In In In In In In In In In In In", "substrate_atoms": 72, "positions_from_the_learned_potential_A": [[4.36, 2.14, 6.69], [1.39, 1.3, 7.14], [6.09, 4.48, 7.24], [6.1, 2.25, 7.59], [5.95, 0.16, 7.64], [4.46, 5.87, 7.86], [7.86, 5.16, 8.15], [3.08, 4.29, 7.8], [2.99, 2.24, 8.12], [3.2, 0.11, 8.65], [7.71, 3.19, 8.85], [4.91, 2.4, 9.18], [4.22, 6.13, 9.82], [8.16, 5.44, 10.21], [2.74, 2.02, 10.42], [6.17, 6.36, 10.75], [5.99, 4.32, 10.9], [7.93, 3.39, 10.99], [4.69, 2.76, 11.18], [6.63, 1.84, 11.29], [9.64, 6.34, 11.45], [3.19, 4.17, 11.75], [4.45, 0.74, 11.96], [4.88, 6.46, 12.33], [7.72, 3.81, 13.0], [4.93, 3.02, 13.37], [9.41, 6.12, 13.58], [2.96, 3.93, 13.89], [2.76, 1.91, 14.03], [4.7, 1.02, 14.15], [1.47, 0.35, 14.32], [6.62, 5.97, 14.44], [6.43, 3.94, 14.58], [6.67, 1.76, 14.89], [4.45, 4.85, 15.1], [8.36, 4.06, 15.47], [4.5, 1.42, 16.14], [1.71, 0.63, 16.51], [6.19, 3.72, 16.72], [6.44, 1.54, 17.03], [9.46, 6.02, 17.17], [4.7, 5.13, 17.29], [8.17, 4.46, 17.46], [3.4, 3.57, 17.58], [3.21, 1.55, 17.72], [6.67, 5.87, 18.03], [1.23, 2.46, 18.24], [5.15, 1.66, 18.61], [4.5, 5.53, 19.28], [8.4, 4.74, 19.67], [2.97, 1.31, 19.87], [6.43, 5.65, 20.15], [6.23, 3.64, 20.34], [1.47, 2.72, 20.41], [4.94, 2.07, 20.59], [6.86, 1.16, 20.7], [3.21, 5.64, 20.85], [3.43, 3.45, 21.18], [4.7, 0.05, 21.42], [5.15, 5.86, 21.79], [7.96, 3.05, 22.44], [5.16, 2.3, 22.76], [2.95, 5.35, 22.96], [3.21, 3.21, 23.36], [3.1, 1.19, 23.78], [5.0, 0.29, 23.47], [4.92, 6.12, 23.75], [6.91, 5.28, 23.94], [6.71, 3.21, 24.0], [6.82, 1.01, 24.29], [4.74, 4.16, 24.42], [1.85, 3.32, 24.93], [5.65, 2.85, 36.51], [7.29, 4.48, 34.14], [5.65, 2.86, 31.8], [7.24, 4.53, 29.37], [5.44, 2.97, 27.2], [2.3, 2.85, 36.51], [3.94, 4.48, 34.14], [2.3, 2.86, 31.8], [3.88, 4.59, 29.43], [2.24, 3.02, 27.02], [8.94, 6.11, 36.51], [0.66, 1.22, 34.14], [8.94, 6.11, 31.8], [7.32, 1.34, 29.42], [8.79, 6.31, 27.11], [5.59, 6.11, 36.51], [4.01, 1.22, 34.14], [5.59, 6.11, 31.8], [3.96, 1.26, 29.54], [5.49, 6.34, 27.14]], "relaxed_positions_A": [[4.36, 2.14, 6.69], [1.39, 1.3, 7.14], [6.09, 4.48, 7.24], [6.1, 2.25, 7.59], [5.95, 0.16, 7.64], [4.46, 5.87, 7.86], [7.86, 5.16, 8.15], [3.08, 4.29, 7.8], [2.99, 2.24, 8.12], [3.2, 0.11, 8.65], [7.71, 3.19, 8.85], [4.91, 2.4, 9.18], [4.22, 6.13, 9.82], [8.16, 5.44, 10.21], [2.74, 2.02, 10.42], [6.17, 6.36, 10.75], [5.99, 4.32, 10.9], [7.93, 3.39, 10.99], [4.69, 2.76, 11.18], [6.63, 1.84, 11.29], [9.64, 6.34, 11.45], [3.19, 4.17, 11.75], [4.45, 0.74, 11.96], [4.88, 6.46, 12.33], [7.72, 3.81, 13.0], [4.93, 3.02, 13.37], [9.41, 6.12, 13.58], [2.96, 3.93, 13.89], [2.76, 1.91, 14.03], [4.7, 1.02, 14.15], [1.47, 0.35, 14.32], [6.62, 5.97, 14.44], [6.43, 3.94, 14.58], [6.67, 1.76, 14.89], [4.45, 4.85, 15.1], [8.36, 4.06, 15.47], [4.5, 1.42, 16.14], [1.71, 0.63, 16.51], [6.19, 3.72, 16.72], [6.44, 1.54, 17.03], [9.46, 6.02, 17.17], [4.7, 5.13, 17.29], [8.17, 4.46, 17.46], [3.4, 3.57, 17.58], [3.21, 1.55, 17.72], [6.67, 5.87, 18.03], [1.23, 2.46, 18.24], [5.15, 1.66, 18.61], [4.5, 5.53, 19.28], [8.4, 4.75, 19.65], [2.98, 1.32, 19.86], [6.43, 5.65, 20.17], [6.23, 3.63, 20.31], [1.47, 2.73, 20.43], [4.94, 2.08, 20.61], [6.87, 1.17, 20.7], [3.21, 5.65, 20.86], [3.44, 3.46, 21.17], [4.71, 0.05, 21.41], [5.15, 5.85, 21.77], [7.96, 3.1, 22.42], [5.17, 2.3, 22.75], [2.96, 5.38, 22.96], [3.21, 3.23, 23.37], [3.1, 1.2, 23.71], [5.01, 0.31, 23.49], [4.92, 6.14, 23.76], [6.92, 5.3, 23.91], [6.71, 3.23, 24.01], [6.86, 1.04, 24.25], [4.75, 4.17, 24.4], [1.87, 3.34, 24.91], [5.61, 2.56, 36.54], [7.25, 4.19, 34.17], [5.61, 2.57, 31.83], [7.23, 4.59, 29.33], [5.49, 3.02, 27.16], [2.26, 2.56, 36.54], [3.9, 4.19, 34.17], [2.26, 2.57, 31.83], [3.86, 4.61, 29.37], [2.22, 3.04, 27.03], [8.9, 5.82, 36.54], [0.62, 0.93, 34.17], [8.9, 5.82, 31.83], [7.26, 1.33, 29.38], [8.81, 6.32, 27.0], [5.55, 5.82, 36.54], [3.97, 0.93, 34.17], [5.55, 5.82, 31.83], [3.96, 1.28, 29.43], [5.49, 6.36, 27.12]], "largest_force_eV_per_A": 0.072}, "notes_on_the_results": {"known_limit": "Against measurements of liquid metals on crystals with a gap, this method's works of separation did worse than predicting no change. They are those of ideal, clean faces, and can be many times the measured ones, above all on diamond, SiC and nitrides. ", "warnings": ["The calculated cell of In differs in shape from its measured one by over 5%, so the fit and the strains may not be the real crystal's.", "In the joined cell, through much of the slab of In, some distances between neighbours have changed by about 0.3 Å beyond any strain, so it may no longer have the structure that is named."]}, "run_times": ["structure search with the learned potential PET-MAD and D3 (92 atoms): 145 s on 16 vCPUs (AMD EPYC).", "r²SCAN+rVV10 potentials and edges of a bulk crystal in our DFT code (12 atoms): 13 s on 16 vCPUs (AMD EPYC).", "HSE06 band edges of a bulk crystal in our DFT code (12 atoms): 9 s on 16 vCPUs (AMD EPYC).", "r²SCAN+rVV10 relaxation of a slab in our DFT code, 3 runs (20 to 92 atoms): 26 to 412 s each on 16 vCPUs (AMD EPYC).", "r²SCAN+rVV10 single point of a slab in our DFT code, 3 runs (20 to 92 atoms): 15 to 205 s each on 16 vCPUs (AMD EPYC)."]}